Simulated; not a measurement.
{"formula": "Ge2S3", "space_group": "Pnma", "property": "point defect", "of": {"defect": "Br on S's site", "site": ["S", "4c", 0.1759, 0.25, -0.0011]}, "method": {"name": "r²SCAN+rVV10 supercell at one k-point, searched from several starting structures in PBEsol, corrected for its size, and set against HSE06's band edges", "program": "VASP 6.6.1, with our DFT code for the band edges and the permittivity, and pydefect 0.10.1 for the correction"}, "notes": ["Only the nearest neighbours are listed, so longer bonds may be left out."], "caution": "Some of these results are doubtful; see the notes after them.", "structure": {"cell": {"a": 8.741, "b": 3.472, "c": 13.639}, "sites": [["Ge", "4c", 0.0546, 0.25, 0.1631], ["Ge", "4c", 0.1523, 0.25, 0.5518], ["S", "4c", 0.025, 0.25, 0.3962], ["S", "4c", 0.1759, 0.25, -0.0011], ["S", "4c", 0.2664, 0.25, 0.709]], "relaxed_in": "r²SCAN+rVV10", "starting_structure": "a guess, made by putting other elements into another crystal's structure, and relaxing or resizing it with learned potentials"}, "values": {"host_band_gap_eV": 0.99, "stable_charges": [1, 0], "further_charges_may_be_stable": true, "transition_levels": [{"charges": "+1/0", "above_valence_band_eV": null, "below_conduction_band_eV": null}], "formation_energy_with_fermi_level_at_valence_band_top_eV": {"+1": -0.09, "0": null}, "formation_energy_with_fermi_level_in_mid_gap_eV": 0.41, "growth_for_these_energies": {"favours_the_defect": "most", "chemical_potentials_from_elements_at_0_K_eV": {"Br": -1.08, "S": -0.6}, "in_equilibrium_with": ["the phases into which the crystal would decompose, in its place", "Br₂ gas at 1000 K and 1 bar", "elemental Ge", "solid GeS₂ from the Materials Project"]}}, "ground_state": {"method": "r²SCAN+rVV10", "program": "our DFT code", "energy_above_hull_meV_per_atom": 83, "magnetic_order": "none"}, "notes_on_the_results": {"notes": ["Charges from +1 to −1 were calculated, in a supercell of 80 atoms whose images lie 11.2 Å apart. There, at one mean-value k-point, away from Γ, VASP relaxed twelve defect structures with PBEsol, and then, with r²SCAN+rVV10, the best at each charge that the defect held. A relaxation stops, often at its first step in the second functional, once it is predicted to gain under 4 meV more in the first or 8 meV in the second, and that gain is counted. One that runs out of steps may have up to 50 meV left. The size correction (after Kumagai and Oba) uses a static permittivity of 13 to 21 by axis. Of three sites it is on the one that is lowest at a charge of +1, by 0.12 and 0.21 eV in PBEsol. Its other charges were started only there, and on another site its levels may differ.", "Aligned by the mean electrostatic potential, HSE06's valence-band top lies 0.24 eV below r²SCAN+rVV10's, and its conduction-band bottom 0.23 eV above r²SCAN+rVV10's, whose gap is 0.52 eV with the supercell's settings. Unless it is said below, a deep level stays put while those edges move, so its depth changes by that edge's shift.", "The level (+1/0) isn't settled: at a charge of 0, not every starting structure settled in the search for a distortion that traps its electron. It isn't known whether the defect can turn negative.", "At a charge of +1, it has 3 Ge at 2.73 to 2.96 Å, where S had 3 Ge at 2.41 to 2.48 Å.", "These energies put the crystal 83 meV per atom above its competing phases of other formulas, so it is taken as level with them, which narrows the chemical potentials' range or fixes them.", "At a charge of −1 the extra electrons spread widely from each of the search's usual starting structures that settled in PBEsol, whose conduction band lies too low. So four distorted starting structures were relaxed again at a k-point where that band lies 0.21 eV higher. None gave a settled structure with those electrons localised in the gap. A DX centre isn't ruled out.", "These further numbers aren't settled. A state at a charge of 0 isn't counted, since a carrier might trap itself more deeply. If it is counted, then by r²SCAN+rVV10's own states, at +1, 0 and −1, (+1/0) lies 0.07 eV below the conduction-band bottom. A carrier in a wide orbital is counted from its band edge there, and moves with it from r²SCAN to HSE06. The energy of so spread an electron depends on the cell. At its one k-point, the perfect crystal's lowest empty level lies 0.09 eV above the conduction-band bottom.", "These numbers aren't settled, and are only for information. With the Fermi level at the valence-band top, the formation energy came out at 0.86 eV or less at a charge of 0. A bound isn't a run's energy, but that of the next charge with a weakly bound carrier added.", "With the Fermi level at the valence-band top, the formation energy is 1.89 eV at a charge of −1. By these runs that charge is never stable, and in a larger cell the defect may not keep it.", "Br₂ is taken as no richer than at 1000 K and 1 bar, and all else is at 0 K. With the Fermi level less than 0.09 eV above the valence-band top its energy is below zero, so it would form until it had pushed the Fermi level back. No growth is in equilibrium with so unstable a crystal. Its own atoms' chemical potentials are on average 0.08 eV higher than those that are used, and one element's may be many times that, which would shift the formation energies, but not the levels. The supercell's shape and volume were held, and the strain around this Br reaches its images, so the formation energies may be too high or too low.", "The remaining notes are on the crystal's structure and ground state.", "At its size, the gap in r²SCAN+rVV10 is typically 20 to 40% too narrow, by our tests, and can be under half the real one."], "on_the_method": {"known_error": "Twenty donors' levels were 0.15 eV from measured ones on average, but the seven deeper than 0.1 eV were 0.4 off and the worst 1.4; formation energies were 0.5 eV off for Schottky and Frenkel pairs, nearly all in halides, and a like calculation of neutral oxygen vacancies was 0.8 eV off."}}, "run_times": {"this_property": ["Our DFT code, r²SCAN single point, 2 runs (20 atoms): 10 s (20 k-points) and 21 s (96 k-points) on 4 vCPUs.", "Our DFT code, r²SCAN single point with band energies, 2 runs (20 atoms, 60 k-points): 8 s (bands at 26 k-points) and 14 s (bands at 85 k-points) on 16 vCPUs (AMD EPYC).", "Our DFT code, r²SCAN single point with band energies (20 atoms, 60 k-points, bands at 7 k-points): 15 s on 4 vCPUs (AMD EPYC).", "Our DFT code, HSE06 single point with band energies (20 atoms, 32 k-points, bands at 5 k-points): 3.5 min on 32 vCPUs (AMD EPYC).", "Our DFT code, r²SCAN single point with band energies (20 atoms, 72 k-points, bands at 4 k-points): 23 s on 4 vCPUs (Intel Xeon).", "Our DFT code, r²SCAN DFPT Γ-point phonons, permittivity and Born charges with their ground state (20 atoms, 96 k-points, further k-points of its own for the field's response): 1.8 min on 16 vCPUs (AMD EPYC).", "pydefect, finite-size charge corrections, 12 runs: 2 to 3 s each on 4 vCPUs, summing to 25 s.", "Its runs, timed or not, include those on the perfect crystal, and any on an element, but not those behind its hull of competing phases."]}}